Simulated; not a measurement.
{"formula": "CsUNb2O8", "space_group": "P-3m1", "property": "electric field gradients and quadrupole couplings", "method": {"name": "r²SCAN+U (U = 1 eV on uranium)", "program": "dft", "known_error": "In our tests on 74 crystals, none a known magnet or with a U, 83 quadrupole couplings lay typically 10% from the measured ones, but small ones can be far off, and in four salts with nearly degenerate d orbitals Fe's Mössbauer splittings were mostly 1.6 to 3 times too large."}, "notes": ["The gradients are for atoms at rest. Vzz is the tensor's principal value of largest size. A coupling is the size of eQVzz/h, for the isotope's tabulated quadrupole moment Q (Stone, IAEA, INDC(NDS)-0833, 2021). A site's number counts its element's sites in the structure's order.", "Spin–orbit coupling is left out, which can move the gradients at and beside U. In our tests it moved some heavy elements' by next to nothing, and Bi's in Bi₂Se₃ by over half.", "The gradients are those of the magnetic state, whose order, uneven filling of the orbitals or slight distortion can give a site a gradient or an asymmetry that the structure's symmetry forbids. Where it makes a site's atoms differ, the largest is given. An NQR line leaves out the hyperfine field of that order, which would split it.", "The remaining notes are on the crystal's structure and ground state.", "The ground state's moments on uranium are the spins alone, without the orbital moments that spin–orbit coupling brings. The real moments on uranium, and their order, may be quite different, or they may vanish.", "In our tests on UO₂, CeO₂ and CeF₃, the gap in r²SCAN+U was about 1 to 3 eV too narrow (against the measured gaps in Chen and Kaltsoyannis, J. Phys. Chem. C 126, 11426, 2022; Lukens et al., Chemical Science, 2023; and Itoh et al., Journal of Luminescence, 2009).", "With spin–orbit coupling a gap in r²SCAN+U is usually too narrow, so it needn't be nearer the real one than the gap without.", "r²SCAN+U can choose the wrong magnetic order, or give one to a crystal that really has none."], "caution": "The crystal's structure or ground state is in some doubt; see the notes after the results.", "values": {"sites": {"Cs": {"Vzz_1e21_V_per_m2": -2.97, "asymmetry": 0.0, "isotope": "133Cs", "quadrupole_coupling_size_MHz": 0.247, "highest_NQR_line_MHz": 0.053}, "U": {"Vzz_1e21_V_per_m2": null}, "Nb": {"Vzz_1e21_V_per_m2": -0.39, "asymmetry": 0.0, "Vzz_axis": "along c (towards a neighbouring O)", "isotope": "93Nb", "quadrupole_coupling_size_MHz": 3.02, "highest_NQR_line_MHz": 0.503}, "O1": {"Vzz_1e21_V_per_m2": -1.67, "asymmetry": 0.0, "isotope": "17O", "quadrupole_coupling_size_MHz": 1.03, "highest_NQR_line_MHz": 0.309}, "O2": {"Vzz_1e21_V_per_m2": 2.39, "asymmetry": 0.65, "isotope": "17O", "quadrupole_coupling_size_MHz": 1.48, "highest_NQR_line_MHz": 0.416}}}, "structure": {"cell": {"a": 6.084, "c": 8.203}, "sites": [["Cs", "1a", 0, 0, 0], ["U", "1b", 0, 0, 0.5], ["Nb", "2d", "1/3", "2/3", 0.2714], ["O", "2d", "1/3", "2/3", 0.0589], ["O", "6i", 0.1634, 0.8366, 0.3442]], "relaxed_in": "r²SCAN+U (U = 1 eV on uranium)", "starting_structure": "a calculated one from the Alexandria database"}, "ground_state": {"method": "r²SCAN+U", "program": "dft", "energy_above_hull_meV_per_atom": 99, "magnetic_order": "ferromagnetic", "kind_of_order_is_decided_in_this_method": false}, "notes_on_the_results": {"notes": ["In 10²¹ V/m², Vzz comes out as −16.2 (asymmetry 0.00) at U. That isn't given as a value, since the f shell may be partly filled, and this calculation can't be relied on for which of its orbitals are filled.", "By Löwdin's projections, Nb's d orbitals hold 3.13 electrons, and dxy + dx²−y² − (dxz + dyz)/2 − dz² is −0.20, with z along the axis of Vzz. These counts move charge from anions to cations, so they compare only between sites with like neighbours, and to about 0.03 electron. A positive imbalance makes Vzz more positive, but uneven p orbitals, which aren't counted, often outweigh it.", "The remaining notes are on the crystal's structure and ground state.", "The magnetic order is undecided, since the lowest states are too close to rank with confidence.", "The electrons with a U may settle in several states, and this is the lowest that a search found in this cell."]}, "run_times": {"this_property": ["r²SCAN+U single point with electric field gradients (12 atoms, 144 k-points, spin-polarised): 56 s on 4 vCPUs (Intel Xeon).", "r²SCAN+U single point (12 atoms, 144 k-points, spin-polarised): 62 s on 4 vCPUs (Intel Xeon).", "Together these used 7.9 vCPU-minutes."]}}